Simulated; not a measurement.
{"film": "amorphous In–Sn–Zn oxide (In:Sn:Zn = 4:1:1)", "defect": "one added H", "series": "Added H atoms in amorphous In–Sn–Zn oxide (In:Sn:Zn = 4:1:1), from site to site", "method": "Plane-wave PAW DFT in our DFT code, at the one k-point (¼, ¼, ¼) and at the film's own fixed lattice. r²SCAN found the structures, with the middle of a smooth cutoff at 330 eV in the searches and then at 540 eV. HSE06, DD-PBE0 and HISS are single points at those structures, at 510 eV. DD-PBE0 has 1/ε∞ = 0.248 of exact exchange, by the film's calculated ε∞, and HISS is a double range-separated hybrid. An even number of electrons was relaxed without spin, and then tested for a lower magnetic state in r²SCAN, but in the hybrids only at saddles with a narrow gap. \"HSE06, relaxed\" is no single point, but has each structure converged again in HSE06. At each charge DFT relaxed starting structures about the site, and for a full shell that stayed there a learned potential proposed more. The lowest form at the site was taken, which needn't be the lowest in the cell. Where hops were searched, it then settled, step by step, into any lower minimum that it reaches with its electrons kept, either over less than 0.2 eV or, if that minimum is no hop away, by a way no higher than its lowest hop. Values are for the settled form unless they say otherwise. H was searched throughout one sphere, of radius 3.5 Å about an O, so its forms lie at different places. At +1 it's a hydroxyl. At −1 it was searched as H⁻ on metal, and separately as a hydroxyl beside two electrons that metals trap within 4.2 Å of the H, and a level takes the lower of those in each method unless it says otherwise. That second search mostly began by drawing two metals together as the O between them made way, or by making room for a lone pair on any Sn, Sb or Ge. It had no learned potential, hops or settling, so how fast its form arises is unknown, and charge 0 wasn't started from it. A formation energy has the Fermi level at the conduction edge, counts O from ½O₂ and H from ½H₂ at rest, and has Kumagai and Oba's correction for a charge's images. A level (q/q′) is the Fermi level at which those charges tie. Levels are counted from the same method's conduction edge in the perfect cell, with its atoms at rest, so a negative one is in the gap and a positive one in the band. That edge is at Γ, from a 2×2×2 mesh. Electrons that spread over more than a quarter of the atoms are the band's, and give no value. Atoms' shares and charges, lengths and harmonic wavenumbers are r²SCAN's. A free energy adds the ideal gas and three modes for each atom that comes or goes, and no other change in the film's vibrations or edges. To see whether the glass itself had relaxed, each full shell's form was undone, with any missing O put back in the best of up to 25 holes. A form one hop away wasn't, and may include such a gain. It's the end of one of the lowest few hops, and others may end lower. A metal counts as bonded to O and to H within 2.65 and 2.45 Å for In, 2.6 and 2.35 Å for Sn and 2.5 and 2.25 Å for Zn. A bond to O is broken or made if it passes that by 0.15 Å on both sides. Coordinates are in Å from the O, the vacant site, the H or the middle of two H.", "film's_making": "The film is modelled by 6 cubic and periodic cells of 150 atoms, with no surface and no hydrogen of their own. They're fully oxidised (In at +3, Sn at +4, Zn at +2), so no cation dopes them, and they have no carriers. A learned potential cooled each from a melt, at 30 K/ps from 1,900 to 700 K, at no pressure. Its cations began mixed at random, and cells so small can't show whether they would separate. r²SCAN relaxed the cells to zero pressure, though a cube keeps a shear stress, mostly of 1 to 2 GPa, and aged them: it put a vacancy (neutral, and +2) or a proton at each O, or a hydride beside each metal atom, relaxed, undid that and relaxed again, and kept forms that were over 0.04 eV lower with no O–O or metal–metal bond. A wider search can still find lower ones. A sputtered or ALD film isn't made so, and its structure may differ.", "known_errors": "A random sample of defects was repeated, across some tens of amorphous oxides of In or Sn with various other cations. At the same structures, 34 r²SCAN levels differed in VASP by 0.03 eV, and 70 formation energies by 0.05 (root mean squares; 2 and 4% of the gap). From each method's conduction edge, 136 levels lay on average 0.53 eV higher in r²SCAN than in the RPA with G₀W₀'s edge, and 0.38 higher in HSE06 (20 and 14% of G₀W₀'s gap). DD-PBE0's and HISS's differed from the RPA's by 2 and 4% of it (root mean squares), though their gaps are 19 and 23% wider. None of those was a one-electron level, or that of a hydroxyl's own search. At 16 sites in ten oxides with other cations than In, Ga and Zn, about 50% more starts were added to r²SCAN's search for a hydroxyl at −1. Fourteen kept their energy within 0.05 eV. One came out 0.09 eV higher, and one 0.74 lower, which lowers its level by about a third of r²SCAN's gap. The following tests are of the same methods in amorphous In–Ga–Zn oxides. At 34 sites r²SCAN's search was repeated with twice the effort and another seed. Of their 60 forms, 49 kept their energy within 0.05 eV. Seven came out lower, by up to 0.4 eV (about 30% of r²SCAN's gap), and four higher, by up to 0.75. Forms in five compositions were relaxed again in cells eight times as large, in r²SCAN at the lower cutoff and with no new search. Some bare vacancies then gave their electrons to the band, and fell by 0.4 to 1.5 eV (30% of r²SCAN's gap or more), so the small cell can hold forms that a film wouldn't. They were all three neutral ones whose filled level lay within 0.3 eV of the conduction edge, three of 13 from there to 0.7, and seven of nine at +1 within 0.6, but none of 13 deeper forms. With electrons kept at the defect, 39 levels moved by 0.05 eV (root mean square; 4% of that gap), and 81 formation energies by 0.06, but 20 others, in which more than five atoms move over 0.5 Å, by 0.18 (15%). Those tests were made before the hydroxyl was searched at −1. With about twice the starts its energy stayed within 0.05 eV at 17 of 24 sites, fell at six, by up to 0.3 eV (about 25% of r²SCAN's gap), and rose at one, by 0.4. A site then also starts from the whole cell's other minima, which lowered about one in eight, by a median of 0.3 eV and up to 1.2. Others may be missed by as much. In cells eight times as large, 20 forms with two electrons trapped beside one H were relaxed again too. Five of the nine whose filled level lay over r²SCAN's conduction edge or within 0.3 eV of it gave them to the band, but none of 11 deeper ones. With their electrons kept, their levels moved by 0.05 eV (root mean square; 3% of r²SCAN's gap). With the hydroxyl, 13 r²SCAN levels differed in VASP by 0.02 eV (2% of the gap), and 11 lay on average 0.57 eV over the RPA's, HSE06's 0.36 over, DD-PBE0's 0.04 under and HISS's 0.06 over (19, 12, 1 and 2% of G₀W₀'s gap). The correction for images puts its whole charge at the H, which by a model of two point charges lowers its level by about 0.02 eV.", "lab_check": "Nothing that this method gives for defects in this film has been checked against measurements. Against six measured amorphous oxides with Sn or Mg, HSE06's gaps were on average 31% too narrow, and HISS's and DD-PBE0's 12 and 15% off (root mean squares). What follows is of the same method in oxides of In, Ga and Zn alone. We found no measured thermodynamic level or formation energy of this defect in an amorphous film, so those and their trends with composition are unchecked. r²SCAN and HSE06 make H a shallow donor in crystalline ZnO, In₂O₃ and β-Ga₂O₃, as H or muonium is observed to be, while DD-PBE0 and HISS put its (+1/−1) level 0.3 eV under β-Ga₂O₃'s conduction edge. In dense amorphous InGaZnO₄ each method makes the lowest H⁺ stabler than the lowest H⁻ up to the conduction edge, in all eight cells, and in HSE06 no neutral atom was stable at any of 58 sites, as measured carriers and muons imply. A hydroxyl beside two trapped electrons, which was searched after that check, is stabler than the cell's lowest H⁺ at the edge in one of them in DD-PBE0 and HISS, and in none in r²SCAN or HSE06. With no bar set, H⁻'s filled level there (at the 50 or so sites where it stood out from the valence band) was on average 27% shallower in HSE06 than a measured state that grows with H but may be OH's, and 3 to 6% deeper in HISS and DD-PBE0. Five of hydrogen's harmonic wavenumbers in crystalline ZnO and In₂O₃ were 5.3% from measured ones in r²SCAN (root mean square, with the stretches' anharmonicity taken out), which just misses our bar of 5%. HSE06's gap of amorphous InGaZnO₄ is 21% under measured ones, and DD-PBE0's and HISS's are 8 to 9% over.", "cell": {"atoms": "In40 Sn10 Zn10 O90", "side_Å": 12.41, "film's_density_g/cm³": 6.72}, "site": "cell 3, site 80, an O that was chosen at random, apart from its cell's others", "cell's_gap_eV": {"r²SCAN": 0.91, "HSE06": 1.93, "DD-PBE0": 2.6, "HISS": 2.84, "HSE06, relaxed": 2.03}, "calculated_static_permittivity_in_the_correction": 15.4, "charges": [{"charge": "+1", "starting_structures": "59, of which 9 went to another place or bonding", "hydrogen_is": "a hydroxyl", "hydrogen": [{"nearest_O_Å": 0.993, "next_O_Å": 1.63, "between_those_O_Å": 2.53, "nearest_O's_metals": "Sn at 2.05 Å (6 O), In at 2.42 Å (6 O)", "Bader_charge_e": 0.61}], "from_the_chosen_site_Å": 2.8, "film's_change": {"furthest_move": "O by 0.98 Å", "move_over_0.5_Å": "3 O and 3 In", "bonds_broken": "4 In–O and 2 Zn–O", "bonds_made": "3 In–O"}, "atoms_within_3.5_Å_xyz": "H 0.00 0.00 0.00; O 0.06 -0.18 -0.98; O -0.90 0.44 1.28; In -2.43 0.31 -0.16; Sn 1.58 1.03 -1.65; O 2.70 -0.06 -0.25; O 1.06 2.51 -0.18; In 0.16 2.22 1.73; In -0.28 -2.56 -1.26; O -2.19 -1.90 -0.47; O 0.68 -2.87 0.56; O -1.84 2.20 -1.17; In -1.35 -0.79 2.86; In 2.55 -2.11 0.14; O -0.97 -1.34 -2.99; In -1.50 0.84 -2.99", "H's_wavenumbers_cm⁻¹": [3138, 1158, 910], "formation_energy_eV": {"r²SCAN": -1.33, "HSE06": -1.24, "DD-PBE0": -0.94, "HISS": -0.94, "HSE06, relaxed": -1.18}, "of_which_the_images'_correction_in_r²SCAN_eV": 0.08, "a_lower_form_one_hop_away": {"hop": "the proton moves to another O", "barrier_in_r²SCAN_eV": 0.4, "formation_energy_eV": {"r²SCAN": -1.75, "HSE06": -1.73, "DD-PBE0": -1.43, "HISS": -1.49, "HSE06, relaxed": -1.66}}}, {"charge": "0", "searched_without": "any start from the hydroxyl beside trapped electrons, which with one electron may be a form too, and the lowest", "starting_structures": "2, of which 2 gave electrons to the conduction band", "no_form": "r²SCAN found none here, and the hybrids weren't tried."}, {"charge": "−1", "searched_as": "H⁻ on metal", "starting_structures": "45, of which 8 went to another place or bonding and 18 gave electrons to the conduction band", "hydrogen_is": "H on metal", "hydrogen": [{"nearest_O_Å": 2.482, "its_metals": "In at 1.82 Å (5 O), In at 1.91 Å (4 O)", "Bader_charge_e": -0.42}], "from_the_chosen_site_Å": 3.73, "film's_change": {"furthest_move": "O by 0.74 Å", "move_over_0.5_Å": "4 O and 1 In", "bonds_broken": "3 In–O and 1 Zn–O", "bonds_made": "3 In–O"}, "atoms_within_3.5_Å_xyz": "H 0.00 0.00 0.00; In 0.83 -1.08 -1.21; In 0.12 0.58 1.81; O -1.27 -0.92 1.92; O 1.26 0.98 -2.00; O 1.65 1.86 1.16; O -1.00 -2.47 -0.88; O 2.74 -1.05 -0.16; O -2.69 1.40 0.26; O -1.88 0.93 -2.44; O 1.77 -0.41 2.84; In 2.71 1.89 -0.77; Zn -1.92 -2.68 0.91; O -1.15 2.14 2.44", "H's_wavenumbers_cm⁻¹": [1671, 731, 699], "highest_filled_Kohn–Sham_level_with_over_8%_on_H,_where_near_or_over_the_valence_edge_eV": {"HSE06": -1.8, "DD-PBE0": -2.46, "HISS": -2.67, "HSE06, relaxed": -1.88}, "formation_energy_eV": {"r²SCAN": 1.3, "HSE06": 1.07, "DD-PBE0": 0.77, "HISS": 0.44, "HSE06, relaxed": 1.03}, "of_which_the_images'_correction_in_r²SCAN_eV": 0.07, "to_add_for_a_free_energy_eV": {"for its H, against 0.05 bar of H₂": {"100 °C": 0.31}}}, {"charge": "−1", "searched_as": "a hydroxyl beside two trapped electrons", "starting_structures": "123, of which 87 gave electrons to the conduction band, 7 went to another place or bonding and 4 trapped their charge elsewhere in the film, but the structure given came from a search of the whole cell, whose runs are in that one's record", "hydrogen_is": "a hydroxyl", "hydrogen": [{"nearest_O_Å": 0.976, "next_O_Å": 2.1, "between_those_O_Å": 3.03, "nearest_O's_metals": "Sn at 2.20 Å (6 O), Zn at 2.21 Å (5 O), In at 2.33 Å (5 O)", "Bader_charge_e": 0.59}], "trapped_electrons": {"of_the_highest_filled_level": "Sn with 4 O has 18% (and gains 0.75 e), Sn with 5 O has 9% (and gains 0.39 e)", "closest_of_those_metals": "Sn–Sn at 2.84 Å, against 3.77 in the perfect film"}, "from_the_chosen_site_Å": 2.84, "film's_change": {"furthest_move": "Sn by 1.72 Å", "move_over_0.5_Å": "1 Sn, 5 O and 1 In", "bonds_broken": "2 In–O, 4 Sn–O and 1 Zn–O", "bonds_made": "5 In–O and 1 Sn–O"}, "atoms_within_3.5_Å_xyz": "H 0.00 0.00 0.00; O -0.75 0.62 0.09; O 1.11 -1.77 0.17; Zn -1.30 -0.03 2.13; O 0.64 -0.26 2.56; In -2.43 -0.50 -1.07; Sn -0.10 2.71 0.30; O 1.83 2.15 0.23; O -1.78 -1.83 1.30; Sn 2.33 -0.82 1.51; O 1.82 0.37 -2.26; O -1.14 -0.23 -2.73; Zn 0.24 1.25 -2.80; In 2.05 -1.68 -1.84; In -0.30 -3.24 0.74; O 3.38 -0.55 -0.38", "H's_wavenumbers_cm⁻¹": [3542, 996, 790], "trapped_electrons'_Kohn–Sham_level_eV": {"r²SCAN": -0.04, "HSE06": -0.56, "DD-PBE0": -1.19, "HISS": -1.11, "HSE06, relaxed": -0.71}, "formation_energy_eV": {"r²SCAN": 0.63, "HSE06": 0.46, "DD-PBE0": 0.17, "HISS": 0.04, "HSE06, relaxed": 0.42}, "of_which_the_images'_correction_in_r²SCAN_eV": 0.07}], "level_(+1/−1)_from_the_conduction_edge_eV": {"r²SCAN": 0.98, "HSE06": 0.85, "DD-PBE0": 0.56, "HISS": 0.49, "HSE06, relaxed": 0.8}, "that_level_with_each_form_at_−1_eV": {"searched as H⁻ on metal": {"r²SCAN": 1.31, "HSE06": 1.16, "DD-PBE0": 0.86, "HISS": 0.69, "HSE06, relaxed": 1.1}, "searched as a hydroxyl beside two trapped electrons": {"r²SCAN": 0.98, "HSE06": 0.85, "DD-PBE0": 0.56, "HISS": 0.49, "HSE06, relaxed": 0.8}}, "that_level_with_the_lower_forms_one_hop_away_eV": {"r²SCAN": 1.19, "HSE06": 1.1, "DD-PBE0": 0.8, "HISS": 0.77, "HSE06, relaxed": 1.04}, "stable_charge_at_the_conduction_edge,_before_any_hop": {"r²SCAN": "+1", "HSE06": "+1", "DD-PBE0": "+1", "HISS": "+1", "HSE06, relaxed": "+1"}, "those_methods_agree_on_it": true, "notes": ["In the first form at −1, it settled outside the places or the bonding that were searched, and the values are for where it went.", "In the second form at −1, in r²SCAN, the highest filled level lies over the conduction edge or within 0.3 eV of it, so in a larger cell the band may take its electrons.", "In the second form at −1, the film doesn't go back once the defect is undone, but in r²SCAN stays 0.91 eV over where it began."], "note_on_the_runs": "A run of rough relaxations has up to four, with the time of all and the steps of the longest.", "run_times": ["rough r²SCAN relaxations of a search, in our DFT code, 68 runs (150 to 151 atoms): 106 to 2,027 s each on 4 vCPUs (AMD EPYC, Intel Xeon).", "relaxations with a learned potential, and not DFT, 2 runs (151 atoms): 7 s each on one shared H100.", "r²SCAN relaxation and single point, in our DFT code, 6 runs (150 to 151 atoms): 132 to 462 s each on 8 vCPUs (AMD EPYC, Intel Xeon).", "single points in HSE06, DD-PBE0, HISS, with the search for lower states, in our DFT code, 4 runs (150 to 151 atoms): 38 to 56 s each on one H100.", "HSE06 relaxation and single point, in our DFT code, 4 runs (150 to 151 atoms): 22 to 39 s each on one H100.", "r²SCAN force constants by finite differences, in our DFT code, 3 runs (151 atoms): 457 to 1,256 s each on 8 vCPUs (Intel Xeon).", "the molecule H₂ in each method, in our DFT code (2 atoms): 56 s on one H200.", "single points in r²SCAN, HSE06, DD-PBE0, HISS, with the search for lower states, in our DFT code (150 atoms): 98 s on one H100.", "single points in HSE06, with the search for lower states, in our DFT code (150 atoms): 40 s on one H100."]}